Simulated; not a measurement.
{"fragment": "Co(CH2CHCH2)", "formula": "CoC3H5", "covered_by": "Si*, 18 in the cell, or 15.4 a nm²", "face": "CoSi(100)", "about": "Part of a network of reactions for the thermal atomic layer deposition of CoSi on itself. The slab was cut from the crystal at rev-vdW-DF2's lattice (a = 4.419 Å), and is 7.5 Å thick, with its lowest 50% of atoms held and Co and Si outermost. In rev-vdW-DF2 it had the lowest surface energy, by only 1 to 3%, of 29 endings of 6 low-index faces that aren't polar, each in its smallest cell, at chemical potentials midway between those of the film's equilibria with its two neighbouring solids. In rev-vdW-DF2's tests of this slab with Cl, CO and an adatom, a finer k-mesh than the energies' moved an energy of adsorption by up to 0.008 eV (0.5%), a wider cell (where the site was the same) by 0.005 eV (0.3%), and more held layers by 0.01 eV (0.7%), where the percentages are of those energies' mean size. The clean slab has no moment in rev-vdW-DF2, but r²SCAN+rVV10 has a magnetic state that is 20 meV an atom lower, which isn't used.", "method": "Plane-wave PAW DFT in our DFT code. rev-vdW-DF2 made the structures and vibrations, from starts that learned potentials proposed, and r²SCAN+rVV10, optB88-vdW and RPBE are single points on those structures. optB88-vdW is close kin to rev-vdW-DF2, so their agreement shows little. RPBE has no dispersion, so it binds large fragments too weakly, to the slab and to each other. A star marks what is adsorbed. Energies are electronic, with no zero-point energy unless they say so. PET-MAD ran with D3 dispersion. The slab is Co48Si48, with its lowest 48 atoms held, in a cell of 1.17 nm² by 27.5 Å, with a dipole correction. Its k-mesh is 2×2 shifted for structures and 3×3 for energies, which are extrapolated from a Gaussian smearing of 0.2 eV. Each energy had a search for lower electronic states. rev-vdW-DF2's also tested for a magnet, and the other methods have spin only where it found one. In a bond or a structure the slab's atoms are marked (s) and the layer's (l), and z is from the slab's highest atom under the layer alone. Atoms count as bonded within 1.22 times the sum of their covalent radii plus 0.1 Å, and hollows of different stacking aren't told apart. Wavenumbers are with the slab held still, so by the reduced mass the stretch of a bond to one of its atoms is too low, by up to about half where that atom is much the lighter. The layer is held still too, so the stretch of a heavy atom's bond to one of its light atoms can be several times too low. The layer serves as the surface. Its atoms stay near their places in the lowest arrangement found in which all touch the slab, and none of the slab's moves by over about 1.8 Å. Each energy is taken against that layer alone. Whatever the equation names is added to the whole layer. Whether such a layer would form, or last at a process's temperature, isn't tested here.", "the_layer_alone_in_rev-vdW-DF2": {"copies_by_their_bonds": {"Si to 1 Co and 1 Si": 10, "Si to 1 Co and 2 Si": 2, "Si to 2 Co and 2 Si": 2, "Si to 2 Co and 3 Si": 2, "Si to 2 Co and 1 Si": 1, "Si to 1 Co": 1}, "contacts_of_bonding_length_between_copies": {"Si–Si": 27}}, "known_errors": ["Against 9 binding energies of H, O and small molecules on Ru, Rh and Ir, derived from measurements, the mean absolute error was 0.33 eV (29% of the mean size) in rev-vdW-DF2, 0.49 (43%) in r²SCAN+rVV10, 0.33 (29%) in optB88-vdW and 0.29 (25%) in RPBE. In rev-vdW-DF2, all of them were too strong. RPBE's error is mostly that of NH₃ and two alkanes, which it binds too weakly or not at all. In rev-vdW-DF2, 7 differences between them of over 0.2 eV (0.61 on average) were 25% off, and 100% had the right sign. So rev-vdW-DF2 missed our pass mark (0.2 eV and 25%, with differences under 50% off and 85% right in sign). Trends between faces are barely tested. No measured case had a halogen, a precursor or a large ligand, or was on Mo or a compound.", "In all 26 whole reactions that were checked against tabulated enthalpies (of metal halides, carbonyls and RuO₄), all four methods put the way from the gaseous precursor to the film too far uphill, by a mean 1.6 to 1.9 eV a molecule (47% to 57% of the mean size). Their spread doesn't show this error, and how it's shared among the steps is unknown.", "That check is of clean faces. Among spectators only two values were checked, water's binding among O on Ru and CO's barrier to burning among O on Rh (with 0.44 of a layer, against the measured 0.5), and the mean absolute error was 0.18 eV (20% of the mean size) in rev-vdW-DF2, 0.33 (37%) in r²SCAN+rVV10, 0.18 (21%) in optB88-vdW and 0.27 (30%) in RPBE. These are too few for a pass.", "A lower arrangement may exist. A fragment that is no step's reactant has seldom had such a start.", "Of 161 random states and tops on covered faces, a search twice as long from another seed found one lower by over 0.1 eV for 29 (18%), by 1.12 eV at most, and only a higher one for 25. It found one for 1 of the 2 that had none.", "In 14 random cases with no spin in the narrower cells, VASP's r²SCAN+rVV10 gave the saddles' heights over their two ends within 0.008 eV of this program's on average (1.0% of their mean size), and 0.04 eV at worst."], "search": "The learned potential PET-MAD relaxed 112 starts, and then 64 changes to the lowest. Another learned potential relaxed the lowest again, with more starts. DFT relaxed 5 of the proposed structures.", "reaction": "Co(solid) + 3 CH4(g) → Co(CH2CHCH2)* + 3.5 H2(g)", "its_energy_eV": {"covered": {"rev-vdW-DF2": 1.53, "r²SCAN+rVV10": 1.94, "optB88-vdW": 1.49, "RPBE": 2.36, "range": "0.87 eV, 48% of their mean size (0.45 eV without RPBE)", "signs": "agree"}, "clean": {"rev-vdW-DF2": 2.37, "r²SCAN+rVV10": 2.79, "optB88-vdW": 2.37, "RPBE": 3.34}}, "rise_from_the_clean_face_eV": {"rev-vdW-DF2": -0.84, "r²SCAN+rVV10": -0.85, "optB88-vdW": -0.87, "RPBE": -0.98, "range": "0.14 eV, 16% of their mean size (0.03 eV without RPBE)", "signs": "agree"}, "in_rev-vdW-DF2": {"bonded": "Co to 5 Si; C to 1 Si", "bonded_on_the_clean_face": "Co to 3 Co and 2 Si; C to 1 Co", "bonds_to_the_slab_Å": {"Co1–Si(l)": [2.18, 2.26, 2.26, 2.33, 2.44], "C7–Si(l)": [1.91]}, "own_bonds_Å": {"Co1–C2": 2.1, "C2–H3": 1.09, "C2–H4": 1.09, "Co1–C5": 2.12, "C2–C5": 1.4, "C5–H6": 1.09, "C5–C7": 1.51, "C7–H8": 1.1, "C7–H9": 1.1}, "bader_charge_e": -1.05, "bader_charges_e": {"Co1": -0.34, "C2": -0.13, "H3": 0.02, "H4": 0.03, "C5": -0.12, "H6": 0.04, "C7": -0.62, "H8": 0.03, "H9": 0.03}, "work_function_eV": {"the_layer_alone": 4.58, "with_it": 4.19}, "structure_Å": "Co1 0.00 0.00 2.86; C2 -0.08 0.58 4.88; H3 -1.09 0.92 5.13; H4 0.72 1.29 5.06; C5 0.21 -0.79 4.82; H6 1.25 -1.12 4.91; C7 -0.84 -1.87 4.97; H8 -0.50 -2.74 5.55; H9 -1.79 -1.50 5.38; Si(l) -0.99 -2.21 3.10; Si(l) 2.10 0.32 2.11; Si(l) 0.24 2.04 1.92; Si(l) -1.98 0.79 1.93; Si(l) 0.21 -1.25 1.09"}, "doubts": ["Some of these results are doubtful; see the notes after them."], "notes_on_the_results": {"doubts": ["Co(CH2CHCH2)* moves an atom of the slab or the layer by 1.26 Å, so it doesn't simply lie on the face as that was cut."]}, "run_times": ["a search for a fragment's layers with the learned potential PET-MAD (120 atoms): 4,148 s on 16 vCPUs (AMD EPYC).", "anneals by molecular dynamics, and relaxations with a learned potential, and not DFT (114 atoms): 152 s on one shared H100.", "relaxations with a learned potential, and not DFT, 2 runs (114 to 123 atoms): 2 to 26 s each on one shared H100.", "rev-vdW-DF2 relaxation of a slab in our DFT code, 10 runs (114 to 123 atoms): 91 to 1,102 s each on 16 vCPUs (AMD EPYC, Intel Xeon).", "rev-vdW-DF2 single point on a slab in our DFT code, with a search for lower electronic states, 4 runs (114 to 123 atoms): 37 to 1,196 s each on 16 vCPUs (AMD EPYC, Intel Xeon).", "a search for a fragment's poses with the learned potential PET-MAD (123 atoms): 1,181 s on 16 vCPUs (AMD EPYC).", "r²SCAN+rVV10 single point on a slab in our DFT code, with a search for lower electronic states, 2 runs (114 to 123 atoms): 432 to 673 s each on 16 vCPUs (Intel Xeon).", "optB88-vdW single point on a slab in our DFT code, with a search for lower electronic states, 2 runs (114 to 123 atoms): 168 to 255 s each on 16 vCPUs (Intel Xeon).", "RPBE single point on a slab in our DFT code, with a search for lower electronic states, 2 runs (114 to 123 atoms): 47 to 49 s each on 16 vCPUs (AMD EPYC).", "rev-vdW-DF2 force constants of an adsorbate by finite differences in our DFT code, 2 runs (123 atoms): 497 to 1,275 s each on 16 vCPUs (AMD EPYC, Intel Xeon)."]}